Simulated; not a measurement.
{"material": "amorphous Si₄₀Se₆₀", "family": "infrared chalcogenide glasses", "design": {"base": "Se", "second": "Si", "second_percent": 40, "third": null, "third_percent": 0, "fourth": null, "fourth_percent": 0}, "nominal_atomic_percent": {"Se": 60.0, "Si": 40.0}, "method": "One cell of this glass, which learned potentials quenched from the melt and DFT then relaxed. One cell's values scatter about the glass's. The melts were cooled under a load, which was chosen to bring six trial glasses near their measured densities. So fast a quench leaves more disorder than a real glass has, and the composition may really crystallise or unmix. VASP then calculated the cells in r²SCAN+rVV10 at one k-point, without spin. A learned potential proposes how the ions follow a strain or a field, and directions in which it slides are pinned. That can leave one cell's modulus a fifth too high. The moduli are Voigt's averages, an upper bound. Neighbours are counted within 0.4 Å of the sum of their covalent radii but not across four-membered rings, and their means are over the atoms. The mean bond length averages each kind of bond's median. The formation energy is from the elements' crystals and molecules, with no correction. The electrons' responses are plain r²SCAN's. The spectrum is of independent electrons on a finer mesh, with the empty bands raised by HSE06's shift. Tauc's line is fitted where α is 100,000 to 400,000 per cm. The index is at 1550 nm, from that spectrum alone. The index leaves out the defects' absorption, below the Tauc gap or under 0.25 eV in r²SCAN. A nearly gapless cell's index can be a fifth from the others'.", "check_against_measurements": {"summary": "Against measurements on chalcogenide films and glasses, this method's mean error, and its root-mean-square error in a change, were: density 3% low and 4% (32 cases, and 1 with no value); Young's modulus 14% low and 20% (32 cases); index 7% high and 11% (18 cases); dielectric constant κ 4% high and 24% (8 cases, and 2 with no value); Tauc gap 22% low and 29% (27 cases). Over amorphous materials of all sorts, they were 1% high and 2% for 50 bond lengths, and 1% high and 13% for 53 coordination numbers. Between like materials the Tauc gap did no better than predicting no change. There were too few cases to judge dielectric constant κ. No formation energy or thermal conductivity was compared.", "properties": {"density": {"bar": "met", "least_change_taken_as_resolved": "10%"}, "Young's modulus": {"bar": "missed, with an error in a change of 20%, against a bar of 13% and 44% for predicting no change", "least_change_taken_as_resolved": "22%"}, "refractive index": {"bar": "missed, with an error in a change of 11%, against a bar of 3.5% and 22% for predicting no change", "least_change_taken_as_resolved": "13%"}, "mean bond length": {"bar": "missed, with an error in a change of 2.7% among films, against a bar of 2% and 22% for predicting no change", "least_change_taken_as_resolved": "4%"}, "mean coordination number": {"bar": "missed, with an error in a change of 13% (15% among films), against a bar of 10% and 69% for predicting no change", "least_change_taken_as_resolved": "17%"}}, "failed": {"Tauc gap, between like materials": "an error in a change of 29%, against a bar of 9% and 24% for predicting no change"}}, "atoms_in_the_cell": {"Se": 60, "Si": 40}, "density_g_per_cm3": 3.021, "youngs_modulus_gpa": 16.806, "mean_coordination": 2.8, "mean_bond_length_angstrom": 2.3, "formation_energy_ev_per_atom": -0.339, "static_dielectric_constant": 5.906, "refractive_index": 2.152, "tauc_gap_ev": 2.475, "bulk_modulus_gpa": 11.183, "shear_modulus_gpa": 6.725, "electronic_dielectric_constant": 4.573, "hse06_gap_between_levels_at_gamma_ev": 2.115, "failures": [], "structure_from_the_learned_potential": {"cubic_cell_side_angstrom": 14.598, "positions_angstrom": {"Se": [[8.499, 14.464, 0.384], [7.884, 1.03, 7.224], [12.267, 6.331, 2.774], [2.099, 13.281, 7.458], [4.85, 7.022, 1.166], [6.243, 2.0, 4.081], [2.835, 2.965, 11.232], [0.715, 2.813, 0.229], [0.192, 13.168, 14.117], [5.854, 0.833, 12.318], [6.353, 3.593, 10.199], [11.111, 9.838, 9.975], [11.784, 5.056, 6.183], [5.007, 11.104, 12.383], [4.88, 4.15, 13.561], [9.043, 11.755, 12.136], [2.639, 13.351, 11.416], [11.607, 1.782, 8.249], [1.59, 1.062, 3.529], [0.582, 10.606, 5.544], [4.596, 0.623, 8.783], [5.209, 7.229, 11.992], [0.991, 9.852, 9.098], [13.103, 12.54, 7.59], [9.308, 4.379, 8.706], [1.326, 6.418, 1.223], [13.711, 12.27, 10.883], [2.189, 9.505, 13.89], [10.836, 12.074, 1.721], [0.845, 2.69, 8.0], [9.82, 2.799, 4.597], [14.248, 7.666, 6.216], [4.197, 11.74, 5.123], [9.058, 0.971, 10.578], [6.74, 9.24, 6.476], [6.45, 9.938, 2.842], [13.066, 1.498, 5.341], [12.917, 4.987, 9.814], [11.07, 11.123, 5.072], [4.587, 11.002, 8.668], [12.257, 10.285, 13.656], [3.399, 8.043, 6.529], [14.038, 12.993, 3.669], [1.769, 6.283, 9.134], [14.235, 1.27, 11.396], [9.774, 6.86, 14.143], [7.836, 5.102, 2.193], [3.461, 4.096, 2.549], [3.837, 12.191, 1.392], [13.205, 6.444, 13.609], [13.989, 9.265, 1.767], [11.406, 13.995, 12.967], [0.744, 4.477, 4.695], [10.855, 3.556, 12.652], [8.274, 12.068, 8.422], [2.865, 8.938, 3.178], [3.907, 1.146, 0.629], [7.529, 9.016, 10.214], [7.617, 9.194, 14.109], [8.402, 13.671, 4.138]], "Si": [[11.821, 4.365, 1.66], [13.236, 11.816, 5.42], [11.522, 4.072, 8.238], [6.736, 10.401, 8.412], [10.432, 9.803, 12.302], [4.867, 3.18, 1.025], [0.149, 4.816, 8.447], [4.559, 9.993, 6.603], [9.147, 10.863, 10.126], [4.148, 10.483, 14.463], [2.552, 14.414, 9.396], [9.386, 2.094, 8.614], [1.364, 1.736, 9.987], [8.68, 3.369, 13.471], [4.312, 10.712, 3.082], [8.627, 2.09, 0.854], [12.382, 14.551, 3.777], [5.879, 6.164, 13.934], [0.461, 13.788, 11.93], [10.748, 14.034, 0.54], [14.445, 2.519, 3.864], [8.243, 1.24, 4.941], [4.797, 1.97, 10.619], [8.047, 5.432, 14.486], [5.762, 9.073, 0.862], [7.514, 2.268, 11.67], [1.37, 8.05, 7.686], [13.54, 2.763, 1.672], [11.965, 1.016, 1.784], [0.567, 11.562, 7.609], [14.019, 5.404, 6.328], [11.35, 5.22, 14.138], [13.739, 7.059, 1.187], [1.554, 8.677, 1.327], [6.901, 2.981, 2.1], [12.948, 12.326, 13.019], [6.283, 9.219, 12.266], [2.311, 2.271, 1.774], [10.365, 2.641, 2.354], [10.583, 13.01, 3.832]]}}, "structure_relaxed_by_dft": {"cubic_cell_side_angstrom": 14.77, "positions_angstrom": {"Se": [[8.757, 14.685, 14.723], [8.169, 0.867, 7.13], [12.359, 6.255, 2.832], [2.085, 13.437, 7.546], [4.787, 6.931, 1.357], [6.394, 1.864, 4.012], [3.045, 3.107, 11.09], [0.643, 2.983, 0.137], [0.363, 13.463, 14.134], [6.002, 0.882, 12.266], [6.558, 3.636, 10.172], [10.941, 10.758, 10.158], [12.065, 5.015, 6.105], [4.991, 11.282, 13.022], [4.97, 4.166, 13.694], [9.197, 11.653, 13.095], [2.867, 13.695, 11.471], [11.817, 1.716, 8.188], [1.5, 1.016, 3.288], [0.614, 10.765, 5.532], [4.726, 0.646, 8.719], [5.078, 7.413, 12.417], [0.87, 9.885, 9.053], [13.237, 12.638, 7.541], [9.505, 4.329, 8.508], [1.245, 6.502, 1.325], [14.144, 12.589, 10.852], [2.093, 9.739, 14.401], [11.072, 12.257, 1.502], [0.912, 2.733, 7.969], [9.958, 2.82, 4.455], [14.692, 7.653, 5.979], [4.174, 11.789, 5.473], [9.32, 1.101, 10.612], [6.895, 9.801, 7.164], [6.346, 9.799, 3.237], [13.187, 1.449, 5.192], [13.091, 4.948, 9.739], [11.232, 11.315, 4.946], [4.284, 11.027, 9.161], [12.785, 10.449, 13.602], [3.609, 8.143, 6.79], [14.264, 13.119, 3.609], [1.747, 6.337, 9.13], [14.61, 1.409, 11.434], [9.755, 6.927, 14.47], [7.807, 4.938, 2.134], [3.548, 3.96, 2.443], [3.854, 12.246, 1.844], [13.241, 6.602, 13.863], [14.007, 9.289, 1.964], [11.726, 14.115, 12.889], [0.802, 4.361, 4.632], [10.903, 3.746, 12.756], [7.602, 12.71, 9.684], [2.803, 8.89, 3.415], [3.795, 1.107, 0.359], [7.518, 9.344, 10.808], [7.507, 9.187, 14.653], [8.649, 13.921, 3.776]], "Si": [[11.916, 4.366, 1.597], [13.412, 11.951, 5.36], [11.737, 4.009, 8.143], [6.522, 10.776, 9.184], [10.786, 9.828, 12.464], [4.922, 3.025, 0.904], [0.168, 4.852, 8.389], [4.622, 10.16, 7.053], [8.988, 11.405, 10.933], [4.099, 10.564, 0.276], [2.682, 14.645, 9.407], [9.589, 2.041, 8.532], [1.519, 1.819, 9.962], [8.736, 3.449, 13.562], [4.252, 10.682, 3.472], [8.754, 2.06, 0.7], [12.604, 14.673, 3.596], [5.847, 6.216, 14.237], [0.675, 14.096, 11.969], [10.994, 14.21, 0.274], [14.562, 2.491, 3.728], [8.452, 1.191, 4.834], [4.977, 2.023, 10.543], [8.039, 5.46, 14.636], [5.646, 9.024, 1.209], [7.687, 2.33, 11.688], [1.437, 8.1, 7.661], [13.646, 2.799, 1.556], [12.127, 1.002, 1.619], [0.542, 11.683, 7.62], [14.297, 5.41, 6.225], [11.387, 5.343, 14.33], [13.812, 7.102, 1.284], [1.434, 8.757, 1.582], [6.966, 2.78, 1.973], [13.338, 12.516, 12.991], [6.205, 9.363, 12.79], [2.269, 2.265, 1.584], [10.493, 2.581, 2.224], [10.817, 13.164, 3.625]]}}, "run_times": ["melt and quench on a learned NEP in LAMMPS, and an anneal on PET-MAD-S 1.6, 6 runs (100 atoms): 1,048 to 1,124 s each on 4 vCPUs (AMD EPYC).", "r²SCAN+rVV10 relaxation in VASP, 6 runs (100 atoms): 544 to 4,721 s each on 16 vCPUs (AMD EPYC, Intel Xeon).", "r²SCAN response to a field in VASP, 4 runs (100 atoms): 895 to 1,597 s each on 16 vCPUs (AMD EPYC, Intel Xeon).", "r²SCAN+rVV10 force constants in VASP, 4 runs (100 atoms): 420 to 1,050 s each on 16 vCPUs (AMD EPYC, Intel Xeon).", "r²SCAN+rVV10 elastic constants in VASP, 6 runs (100 atoms): 828 to 1,642 s each on 16 vCPUs (AMD EPYC, Intel Xeon).", "HSE06 levels in VASP, 4 runs (100 atoms): 131 to 189 s each on 16 vCPUs (AMD EPYC, Intel Xeon).", "r²SCAN optical spectrum in VASP, 4 runs (100 atoms): 361 to 516 s each on 16 vCPUs (AMD EPYC, Intel Xeon)."]}